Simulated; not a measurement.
{"material": "amorphous SiO₂/largely crystalline HfO₂ with an oxide layer of 50% B and 50% Lu", "family": "dipole layers between amorphous silica and largely crystalline hafnia", "design": {"dopant": "B", "codopant": "Lu", "share": 50}, "added_cations_1e14_per_cm2": {"B": 3.63, "Lu": 3.63}, "method": "Learned potentials made this structure. NEP89 quenched the two films, and PET-MAD relaxed them, and then, with every mass set to 25 u, melted the middle of the stack at 5000 K, held it at 3200 K for 4.5 ps, cooled it to 1400 K in 9 ps and then to 100 K, and relaxed it. r²SCAN at 500 eV (PAW, Γ point, dipole correction) then relaxed it for up to 12 steps, towards 0.12 eV/Å. Atoms tagged 0 stayed where the potentials put them, and those tagged 2 moved as one body. The undoped stacks' and crystalline oxides' values were calculated beforehand in the DFT code, with the same PAW files. A threshold shift is the vacuum step of a blank, which is the same stack with a layer of HfO₂, less this stack's.", "check_against_measurements": "This method missed its check: for six elements, differences between mean shifts were 0.32 V off, where 0.25 was allowed and predicting no change gives 0.44. That supports a large change's direction, and not its size. The other quantities are unchecked. No measured shift was compared for B. No measured shift was compared for Lu.", "limits": "There is no silicon channel, gate metal or fixed charge, and the layer was put at the interface by hand. The potentials have no explicit long-range electrostatics. PET-MAD's energies favour large dipoles more than r²SCAN's do, so it probably exaggerates differences between layers. The slab's free faces can set its gap. The melt's height is fixed by an assumed volume for each oxide, which the added thickness mostly repeats.", "note": "This is one small glass. Its step scatters from glass to glass by 0.6 to 1.2 V, depending on the layer, so only the mean of many is a prediction. A state's shares are as the DFT code divides it among the atoms, and another division would give other shares.", "zero_of_the_shifts": "The blank only adds HfO₂ to HfO₂, which should shift nothing, yet its vacuum step lies 0.26 ± 0.05 V from that of the stack with no layer, for an unknown cause. So the zero of these shifts is unsure by about that much, and those from the blank were mostly more negative than the measured ones. This layer's mean shift is negative from the blank and positive from the stack with no layer, so the calculation doesn't show which way it moves a threshold.", "threshold_shift_of_all_cells_V": {"mean": -0.141, "standard_error": 0.079, "cells": 125, "mean_from_the_stack_with_no_layer": 0.133}, "r2SCAN": {"vacuum_step_hafnia_less_silica_eV": -0.67, "slab_gap_eV": 3.786, "highest_filled_state_shares": {"O": 0.95, "Si": 0.0, "Hf": 0.05, "Lu": 0.0, "B": 0.0}, "lowest_empty_state_shares": {"O": 0.44, "Si": 0.0, "Hf": 0.55, "Lu": 0.01, "B": 0.0}, "threshold_shift_V": -0.952, "largest_force_left_eV_per_angstrom": 0.114, "dopants": {"B": {"effective_coordination_number": 2.95, "oxygen_bond_angstrom": 1.371, "share_of_its_oxygens_on_Si": 0.17, "share_of_its_oxygens_on_Hf": 0.83}, "Lu": {"effective_coordination_number": 5.71, "oxygen_bond_angstrom": 2.236, "share_of_its_oxygens_on_Si": 0.37, "share_of_its_oxygens_on_Hf": 0.79}}, "Si_O_Si_bridges": 43, "oxygens_on_one_Si": 10, "O_O_bonds": 0}, "structure_from_the_learned_potentials": {"cell_angstrom": [10.5, 10.5, 28.0], "elements": "O Si O Si O O O Si Si Si Si O O O O O O O Si O O O O O O O O Si Si O O O Si Si Si Si O O O O O Si O Si Si O O Si O O O Si Si Si O O Si O O O O O O O O O O Si Si O O Si O O O O Hf O Hf O Hf O O O O O O O Hf O O O O Hf O Hf Hf Hf Hf Hf O O O O O O O O Hf Hf O O O O O O O O Hf Hf O O Hf O Hf O O Hf O Hf O Hf O O Hf O Hf O Hf Hf O Hf O O Lu B O O O O Lu O Lu B O O B O O Lu O O O B", "tags": "11100011011101111000110011011101001011001111000111100000000100000100000112211211111112122112122122112222121111211122211212222222211211212212112211111111111111111111", "positions_angstrom": [[5.101, 7.87, 13.891], [4.278, 2.846, 11.594], [6.732, 2.905, 9.498], [8.991, 2.382, 6.105], [5.299, 9.043, 7.004], [9.316, 6.219, 5.019], [10.331, 0.237, 11.199], [9.566, 1.587, 10.831], [4.609, 7.704, 7.587], [0.283, 4.101, 9.753], [6.787, 4.218, 10.451], [2.147, 0.063, 10.206], [9.418, 9.768, 7.366], [10.189, 2.606, 9.698], [7.03, 5.519, 9.509], [5.587, 9.079, 11.964], [3.938, 5.335, 9.546], [3.86, 3.095, 7.892], [1.38, 1.75, 6.464], [6.755, 5.609, 5.011], [3.211, 3.439, 12.638], [4.406, 7.784, 9.194], [10.026, 8.776, 5.018], [5.055, 3.831, 5.752], [8.08, 4.474, 11.515], [8.275, 1.03, 10.025], [8.08, 2.36, 7.459], [3.651, 6.806, 10.255], [9.557, 5.243, 11.92], [2.004, 6.892, 10.33], [10.437, 7.407, 7.216], [9.646, 2.387, 12.231], [5.292, 5.45, 5.685], [2.692, 6.386, 6.036], [2.833, 1.121, 9.203], [8.342, 5.941, 8.644], [4.288, 7.055, 11.733], [9.713, 5.266, 9.29], [0.071, 2.704, 6.377], [8.96, 0.892, 5.4], [1.733, 4.093, 9.147], [1.333, 10.326, 11.562], [0.404, 4.456, 11.357], [0.648, 7.666, 10.834], [9.948, 10.167, 5.868], [8.339, 5.241, 7.204], [8.464, 3.611, 5.186], [7.44, 1.627, 8.765], [7.822, 0.877, 13.382], [1.22, 8.747, 11.902], [5.45, 4.036, 11.341], [4.161, 2.634, 6.37], [5.199, 0.071, 7.519], [8.218, 5.172, 5.585], [0.951, 0.298, 5.866], [2.693, 2.35, 5.698], [10.4, 7.28, 5.586], [2.547, 5.174, 7.129], [3.906, 0.121, 8.497], [10.447, 8.447, 9.586], [8.208, 7.57, 8.485], [5.4, 6.366, 7.052], [3.919, 6.022, 5.002], [6.625, 0.3, 8.226], [1.715, 1.569, 8.027], [3.492, 2.251, 10.238], [4.995, 1.237, 6.393], [9.597, 8.398, 8.216], [3.162, 4.442, 8.457], [3.12, 7.67, 6.93], [1.366, 6.71, 5.184], [4.017, 7.817, 15.143], [1.442, 4.717, 14.544], [1.543, 9.614, 22.994], [1.544, 6.116, 22.998], [5.325, 3.696, 15.069], [1.956, 4.65, 18.621], [1.542, 2.613, 22.995], [2.6, 0.242, 14.686], [0.511, 5.904, 19.393], [1.002, 2.072, 16.666], [6.724, 6.676, 17.243], [2.44, 2.347, 15.145], [2.627, 6.744, 18.484], [10.392, 9.691, 19.414], [3.948, 4.366, 20.985], [7.694, 9.268, 15.35], [9.198, 4.371, 20.984], [2.694, 7.864, 22.57], [7.722, 9.599, 17.878], [3.227, 4.319, 17.155], [9.202, 7.864, 20.985], [0.545, 4.084, 17.195], [2.69, 0.864, 22.567], [6.469, 0.866, 21.181], [4.208, 7.954, 18.687], [0.108, 9.614, 21.465], [5.359, 6.115, 21.469], [8.256, 7.75, 16.654], [0.72, 7.855, 18.808], [9.195, 0.87, 20.982], [1.223, 4.366, 21.18], [9.234, 9.618, 22.933], [9.232, 2.618, 22.935], [5.417, 6.392, 19.192], [9.236, 6.116, 22.94], [9.5, 7.521, 18.068], [2.816, 8.794, 14.695], [5.997, 0.158, 13.129], [3.413, 4.349, 15.22], [6.473, 4.367, 21.179], [2.046, 2.387, 18.656], [4.805, 0.223, 14.717], [4.59, 8.435, 16.627], [3.944, 0.865, 20.985], [6.795, 6.115, 22.998], [3.985, 9.616, 22.942], [7.296, 1.851, 18.65], [3.587, 0.991, 18.905], [7.94, 0.866, 22.566], [5.029, 9.781, 19.194], [3.985, 6.113, 22.938], [7.944, 7.865, 22.569], [1.228, 7.865, 21.179], [2.691, 4.363, 22.569], [6.792, 2.618, 22.996], [6.475, 7.864, 21.181], [5.355, 2.617, 21.468], [6.794, 9.614, 22.995], [8.807, 0.366, 18.855], [5.194, 1.476, 17.482], [5.356, 9.614, 21.47], [10.085, 2.681, 14.938], [3.665, 6.287, 15.316], [0.105, 2.616, 21.466], [8.124, 4.256, 15.594], [7.942, 4.366, 22.568], [1.219, 0.865, 21.178], [6.638, 3.352, 16.446], [0.107, 6.116, 21.469], [1.956, 0.704, 12.785], [10.12, 4.924, 15.476], [3.95, 7.871, 20.988], [3.982, 2.615, 22.937], [1.153, 3.021, 13.245], [6.205, 5.814, 18.171], [0.702, 0.398, 15.257], [9.94, 6.784, 11.548], [9.52, 6.753, 15.522], [5.181, 1.611, 12.156], [9.053, 0.424, 15.212], [6.35, 4.488, 18.066], [8.222, 3.015, 13.708], [2.047, 9.696, 17.547], [9.843, 1.174, 17.401], [7.348, 1.571, 15.838], [4.986, 7.994, 12.508], [2.552, 9.504, 18.849], [1.221, 8.809, 17.047], [6.077, 10.228, 16.519], [5.05, 2.42, 19.456], [2.574, 0.38, 16.992], [9.508, 4.868, 13.46], [5.968, 1.914, 18.595]]}, "structure_after_r2SCAN": {"cell_angstrom": [10.5, 10.5, 28.0], "elements": "O Si O Si O O O Si Si Si Si O O O O O O O Si O O O O O O O O Si Si O O O Si Si Si Si O O O O O Si O Si Si O O Si O O O Si Si Si O O Si O O O O O O O O O O Si Si O O Si O O O O Hf O Hf O Hf O O O O O O O Hf O O O O Hf O Hf Hf Hf Hf Hf O O O O O O O O Hf Hf O O O O O O O O Hf Hf O O Hf O Hf O O Hf O Hf O Hf O O Hf O Hf O Hf Hf O Hf O O Lu B O O O O Lu O Lu B O O B O O Lu O O O B", "tags": "11100011011101111000110011011101001011001111000111100000000100000100000112211211111112122112122122112222121111211122211212222222211211212212112211111111111111111111", "positions_angstrom": [[4.554, 7.63, 13.993], [4.171, 2.787, 11.658], [6.521, 2.943, 9.329], [8.991, 2.382, 6.105], [5.299, 9.043, 7.004], [9.316, 6.219, 5.019], [10.264, 0.185, 10.909], [9.519, 1.574, 10.714], [4.609, 7.704, 7.587], [0.273, 4.089, 9.736], [6.648, 4.194, 10.358], [2.165, -0.001, 10.208], [9.418, 9.768, 7.366], [10.173, 2.601, 9.615], [6.991, 5.521, 9.468], [5.286, 9.081, 12.291], [3.945, 5.336, 9.531], [3.86, 3.095, 7.892], [1.38, 1.75, 6.464], [6.755, 5.609, 5.011], [2.98, 3.345, 12.577], [4.366, 7.781, 9.187], [10.026, 8.776, 5.018], [5.055, 3.831, 5.752], [8.003, 4.318, 11.352], [8.131, 1.162, 10.035], [8.08, 2.36, 7.459], [3.59, 6.796, 10.233], [9.425, 5.166, 11.844], [1.941, 6.845, 10.295], [10.437, 7.407, 7.216], [9.587, 2.269, 12.153], [5.292, 5.45, 5.685], [2.692, 6.386, 6.036], [2.822, 1.087, 9.214], [8.342, 5.941, 8.644], [4.17, 7.02, 11.712], [9.713, 5.264, 9.269], [0.071, 2.704, 6.377], [8.96, 0.892, 5.4], [1.736, 4.096, 9.165], [1.205, 10.27, 11.466], [0.306, 4.391, 11.354], [0.58, 7.59, 10.82], [9.948, 10.167, 5.868], [8.339, 5.241, 7.204], [8.464, 3.611, 5.186], [7.346, 1.676, 8.727], [7.655, 0.729, 13.31], [1.093, 8.707, 11.871], [5.371, 3.958, 11.333], [4.161, 2.634, 6.37], [5.199, 0.071, 7.519], [8.218, 5.172, 5.585], [0.951, 0.298, 5.866], [2.693, 2.35, 5.698], [10.4, 7.28, 5.586], [2.547, 5.174, 7.129], [3.906, 0.121, 8.497], [10.434, 8.404, 9.573], [8.208, 7.57, 8.485], [5.4, 6.366, 7.052], [3.919, 6.022, 5.002], [6.625, 0.3, 8.226], [1.715, 1.569, 8.027], [3.498, 2.19, 10.243], [4.995, 1.237, 6.393], [9.597, 8.398, 8.216], [3.162, 4.442, 8.457], [3.12, 7.67, 6.93], [1.366, 6.71, 5.184], [3.378, 7.594, 15.13], [1.018, 4.544, 14.596], [0.66, 9.315, 22.869], [0.661, 5.817, 22.873], [4.746, 3.491, 15.179], [1.203, 4.377, 18.67], [0.658, 2.314, 22.87], [2.055, -0.008, 14.672], [-0.323, 5.62, 19.308], [0.32, 1.857, 16.514], [5.938, 6.445, 17.098], [1.936, 2.131, 15.192], [1.773, 6.486, 18.396], [9.534, 9.409, 19.273], [3.065, 4.067, 20.86], [6.918, 9.043, 15.134], [8.314, 4.072, 20.858], [1.811, 7.565, 22.445], [7.106, 9.351, 17.671], [2.64, 4.096, 17.361], [8.318, 7.564, 20.86], [-0.083, 3.876, 17.135], [1.807, 0.565, 22.442], [5.586, 0.567, 21.056], [3.391, 7.643, 18.604], [-0.775, 9.315, 21.34], [4.476, 5.816, 21.344], [7.483, 7.461, 16.452], [-0.138, 7.556, 18.685], [8.311, 0.571, 20.857], [0.34, 4.067, 21.055], [8.351, 9.319, 22.808], [8.349, 2.319, 22.809], [4.605, 6.054, 19.024], [8.353, 5.816, 22.815], [8.66, 7.189, 17.925], [2.169, 8.529, 14.617], [5.719, 0.131, 13.463], [2.888, 4.136, 15.456], [5.59, 4.068, 21.054], [1.257, 2.097, 18.591], [4.153, -0.028, 14.732], [3.842, 8.246, 16.619], [3.061, 0.566, 20.859], [5.912, 5.816, 22.872], [3.102, 9.318, 22.817], [6.43, 1.577, 18.32], [2.741, 0.696, 18.793], [7.056, 0.567, 22.441], [4.24, 9.46, 19.111], [3.102, 5.814, 22.813], [7.061, 7.566, 22.444], [0.345, 7.566, 21.054], [1.807, 4.064, 22.444], [5.909, 2.318, 22.871], [5.592, 7.565, 21.055], [4.472, 2.318, 21.343], [5.911, 9.315, 22.87], [8.061, 0.15, 18.707], [4.274, 1.153, 17.361], [4.473, 9.315, 21.344], [9.676, 2.581, 14.858], [3.109, 6.069, 15.425], [-0.778, 2.317, 21.34], [7.621, 3.921, 15.368], [7.059, 4.067, 22.443], [0.336, 0.566, 21.053], [6.185, 3.049, 16.34], [-0.776, 5.818, 21.344], [1.666, 0.639, 12.755], [9.626, 4.734, 15.394], [3.067, 7.572, 20.862], [3.099, 2.316, 22.812], [0.951, 2.888, 13.226], [5.465, 5.535, 18.019], [0.081, 0.222, 15.088], [9.852, 6.71, 11.507], [8.808, 6.503, 15.386], [5.076, 1.633, 12.37], [8.44, 0.101, 15.194], [5.779, 4.231, 17.918], [7.963, 2.858, 13.431], [1.229, 9.396, 17.445], [9.094, 0.994, 17.264], [6.503, 1.172, 15.553], [4.675, 7.928, 12.653], [1.722, 9.2, 18.749], [0.372, 8.546, 16.924], [5.324, 9.943, 16.546], [4.244, 2.142, 19.327], [1.787, 0.075, 16.913], [9.22, 4.778, 13.359], [5.081, 1.659, 18.389]]}, "run_times": ["melt and quench of 2 cells with the learned potential PET-MAD, 64 runs (164 atoms): 3,859 to 5,714 s each on 4 vCPUs (AMD EPYC, Intel Xeon).", "r²SCAN relaxation, 127 runs (164 atoms): 118 to 786 s each on 16 vCPUs (AMD EPYC, Intel Xeon).", "HSE06 single point, 4 runs (164 atoms): 453 to 815 s each on 16 vCPUs (AMD EPYC, Intel Xeon)."]}